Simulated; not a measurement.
{"formula": "Ba2Pd4Sn3", "space_group": "Cmce", "property": "electric field gradients and quadrupole couplings", "method": {"name": "r²SCAN", "program": "our DFT code", "known_error": "In our tests on 74 crystals, 83 quadrupole couplings of various elements lay typically 10% from the measured ones, and within 25% four times in five, though small ones can be far off."}, "notes": ["The gradients are for atoms at rest. Vzz is the tensor's principal value of largest size. A coupling is the size of eQVzz/h, for the isotope's tabulated quadrupole moment Q (Stone, IAEA, INDC(NDS)-0833, 2021). A site's number counts its element's sites in the structure's order.", "Spin–orbit coupling is left out, which can move the gradients at and beside Sn. In our tests it moved some heavy elements' by next to nothing, and Bi's in Bi₂Se₃ by over half."], "caution": "Some of these results are doubtful; see the notes after them.", "values": {"sites": {"Ba": {"Vzz_1e21_V_per_m2": 6.22, "asymmetry": 0.79, "Vzz_axis": "at 60° to its shortest bond (to Pd)", "isotope": "137Ba", "quadrupole_coupling_size_MHz": 35.5, "highest_NQR_line_MHz": 19.5}, "Pd1": {"Vzz_1e21_V_per_m2": 11.8, "asymmetry": 0.0, "isotope": "105Pd", "quadrupole_coupling_size_MHz": 188, "highest_NQR_line_MHz": 56.3}, "Pd2": {"Vzz_1e21_V_per_m2": -2.63, "asymmetry": 0.75, "isotope": "105Pd", "quadrupole_coupling_size_MHz": 42.0, "highest_NQR_line_MHz": 11.6}, "Sn1": {"Vzz_1e21_V_per_m2": 7.13, "asymmetry": 0.51}, "Sn2": {"Vzz_1e21_V_per_m2": -13.4, "asymmetry": 0.72}}}, "structure": {"cell": {"a": 6.581, "b": 16.892, "c": 7.559}, "sites": [["Ba", "8f", 0, 0.1012, 0.42], ["Pd", "8e", 0.25, 0.4268, 0.25], ["Pd", "8f", 0, 0.1729, 0.0067], ["Sn", "4a", 0, 0, 0], ["Sn", "8e", 0.25, 0.264, 0.25]], "relaxed_in": "r²SCAN", "starting_structure": "a calculated one from the Alexandria database"}, "ground_state": {"method": "r²SCAN", "program": "our DFT code", "energy_above_hull_meV_per_atom": 87, "magnetic_order": "none"}, "notes_on_the_results": {"notes": ["The gradient at Pd1 and Pd2 is what is left of large parts that cancel. In our repeats of gradients over 0.3 × 10²¹ V/m² that passed our other checks, our DFT code's and VASP's sizes differed by over a quarter at 3 of 36 sites of Pd and 12 of 55 of Pt.", "At Pd1, Pd2, Sn1 and Sn2, a coarser mesh of k-points may change the gradient by up to a quarter, or by 0.04 × 10²¹ V/m² where it is small."]}, "run_times": {"this_property": ["Our DFT code, r²SCAN single point with electric field gradients, 2 runs (18 atoms): 10 s (216 k-points) and 67 s (480 k-points) on 16 vCPUs."]}}